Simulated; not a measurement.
{"series": "The (401)[010] symmetric tilt boundary in rutile crystals", "what_changes": "the crystal", "about": "These values are gathered from the members' own records, and the series may have further members that aren't given here. A pair of members is compared in the methods that have both. The methods disagree on it if two put it in opposite orders, each by more than any stated margin, and it's otherwise too close to tell if one is within that margin. Signs are counted likewise. A percentage is null where the mean size is within the margin. Agreement between methods doesn't show that they're right.", "quantities": [{"quantity": "the boundary's energy, in J/m²"}, {"quantity": "the work of separation, in J/m²"}, {"quantity": "the excess volume, in Å³/Å²", "methods_and_checks": ["DFT at 0 K in the DFT code, on the lowest form that a search with potentials found, but for any that was set aside. r²SCAN relaxed it, and HSE06 and PBEsol are single points, scaled to their own bulk volumes. The boundary has the crystal's own composition. The parted faces keep the boundary's repeat, with no larger reconstruction, and may keep part of the boundary. A larger repeat or a further search may find a weaker cut. Too few measurements could be compared to pass or fail our energies of oxides' boundaries. The mean error of r²SCAN was 0.83 J/m² for 2 loosely measured polycrystals, MgO and Al₂O₃ (45% of their size). Two or three ordered boundaries stood for each."], "members": [{"member": "SnO2", "note": "Few or none of the search's random starts led straight to this form, so a lower one may well exist.", "r²SCAN": 0.21}, {"member": "TiO2", "note": "In our r²SCAN runs a stack of (101) twins, which is the α-PbO₂ structure, lies below rutile, so a boundary can gain by growing it. Few or none of the search's random starts led straight to this form, so a lower one may well exist. The grains are distorted even in their middles (an atom's neighbours lie up to 0.14 Å from their places), so the two boundaries interact. 54% of the cell's atoms fit neither grain, so this is a wide layer, perhaps of another phase, whose energy needn't be a sharp boundary's and may depend on the cell.", "r²SCAN": 0.52}]}]}